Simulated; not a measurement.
{"property": "capture of carriers at a defect's level", "host": "bixbyite In₂O₃", "formula": "In2O3", "space_group": "Ia-3", "defect": "Mg on a site of In next to a vacancy of O", "symbol": "Mg_In–v_O", "level": "(+2/+1)", "lies_on": "site 2 of In's 2 kinds (6 O at a mean 2.19 Å in the crystal)", "series": ["Capture at the levels of Mg_In–v_O in bixbyite In₂O₃", "Capture at the (+2/+1) level of Mg_In in bixbyite In₂O₃, alone and with a neighbouring defect", "Capture at the (+2/+1) level of v_O in bixbyite In₂O₃, alone and with a neighbouring defect"], "method": "Every value is calculated by DFT, and not measured, in our plane-wave PAW DFT code. Each is under its method's name: the screened hybrid HSE06; DD-r²SCAN, which is r²SCAN with a share of 1/ε∞ = 0.232 of unscreened exact exchange; the middle-range hybrid HISS; or plain r²SCAN, whose gap is too narrow. The cell has 160 sites, on r²SCAN's lattice, with one mean-value k-point and smooth cutoffs centred on 510 eV (HSE06 and HISS) and 540 eV (DD-r²SCAN and r²SCAN). Each charge's start came from a search of many sites, shapes and spins in r²SCAN and HSE06, on an earlier build. HSE06 relaxed those starts. To find two states that a downhill path joins, one charge's structure is then given the other charge and relaxed. Each method relaxed both states at those spins, and followed each along the line through the minima, with closed shells kept unpolarised. Lower electronic states were searched for at both minima's structures, and not at the other points. The points take a looser SCF tolerance than the default, which moved a test's energy by under 0.2 meV. Where the carrier leaves its orbital on the defect, the difference of the two curves is extended as a straight line. Levels have Kumagai and Oba's correction (Phys. Rev. B 89, 195205), and count from that method's own band edges. The ions beyond the cell are added, as a second vibration that a point charge displaces, to the relaxation energies, Huang–Rhys factors, light, barriers and cross-sections. Cross-sections follow Alkauskas, Yan and Van de Walle (Phys. Rev. B 90, 075202), on each method's anharmonic curves. All take HSE06's electron–phonon coupling with the bands within 26 meV of the edge, uncorrected for the cell's charge, and a point charge's Sommerfeld factor at HSE06's harmonic mean mass. That analysis is by our own code. There is no spin–orbit coupling, dispersion term, vibrational entropy or narrowing of the gap by vibrations.", "lab_check": {"result": "This kind missed most of the marks that were set before it was compared with measurements. Only its levels passed. The figures are HSE06's, mostly for Si, Ge and GaN, and no gate oxide or silicon nitride was checked.", "levels": "Passed in HSE06 and DD-r²SCAN, and missed in the other two. 55 of 57 were found, and missed by 0.13 eV on average (10% of the gap), and by up to 0.67. DD-r²SCAN's missed by 0.13, HISS's by 0.18 and r²SCAN's by 0.28. Differences within a host missed by 0.14 eV, which is 90% of their mean size, though those over 0.2 eV had the right sign in 93% of pairs. The only three in oxides (Ga₂O₃ and ZnO) were all about 0.4 eV too shallow (34 to 71% of their depth). HSE06's gaps of GaN and AlN are 8% too narrow, and the other hybrids' 5 to 16% too wide. Oxides' gaps may be further off.", "relaxation_energies": "Missed. 20 were too large by 0.17 eV on average (53% of the measured mean), as an offset and not a factor, and the other hybrids' were larger still. In GaN about 0.07 eV of that comes from how the measured ones are defined. Changes within a host were good to 28%, and those over 0.1 eV had the right sign in 96% of pairs. Ten phonon energies were 37% too low, largely as they leave out the ions beyond the cell.", "light": "Missed. All 16 energies were too low, by 0.45 eV on average (17%; DD-r²SCAN's missed by 12% and HISS's by 11%) and by up to 1.3 in ZnO, though changes over 0.2 eV within a host all had the right sign. Ten widths in GaN were within 11% on average, but their order was unreliable.", "cross_sections": "Missed badly. 30 of 44 got a value. The 16 that release under three times their relaxation energy were off by a median factor of 10, and by up to 10⁵. The other 14 were off by a median factor of about 6,000, and by up to 10¹⁰ or more, nearly all too low, as were all 7 at attractive centres.", "barriers": "Missed. The cross-sections' own had a value for only 11, which missed by 0.02 eV on average, or as much as their size. Of the 16 classical barriers on the curves, 8 were under 0.1 eV, and the rest were 0.12 to 2.3 eV. So a high barrier or a small cross-section here doesn't show that the real capture is slow."}, "known_error": "A random sample, of 69 levels of 25 defects, was repeated in HSE06 in a cell about twice as large, at one k-point. In gaps over 2 eV the levels moved by 0.3% of the gap on average, the relaxation energies by 1.5% of their mean and the barriers by 5% of theirs. In narrower gaps those were 1.3%, 7% and 27%, the last mostly in a few cases. Cross-sections typically moved under twofold, but at worst by over 10⁵ (in Ge). By the later, fuller set of those repeats, about one in nine distances between the minima, and one in seven Huang–Rhys factors, moved by 10% or more. Searching 26 crossings in all coordinates changed their barriers by about 20% of their mean, and lowered 5 by over 0.1 eV. In a small cell, VASP's HSE06 repeated 172 sums of the two relaxation energies to 0.3% of their mean in the wider gaps, and to 0.5% in the narrower. In one more it ended in another electronic state, and was 55% higher. A barrier that rests on an extended curve is rough. Searching 61 defects again, with three times the random moves, found a lower state at 7 of their 183 stable charges (4%).", "definitions": "Q is the mass-weighted distance along the straight line from the higher charge's minimum (x = 0) to the lower's (x = 1). A charge's relaxation energy is its energy at the other's structure above its own minimum. Its phonon energy is from the cell's curvature along Q about that minimum, and its Huang–Rhys factor counts the phonons in its relaxation. A barrier on the curves is the least classical energy at which the two states meet, with the carrier at its band's edge. Tunnelling or a crossing off the line can make a real activation energy far lower, and a repulsive centre's field adds to it. Marcus's is (released − λ)²/4λ, for the mean relaxation energy λ, where the two are within twofold. A capture is inverted if it releases more than the final charge's relaxation energy. Light's energies are vertical ones, between the level and that band's edge. They're given where they lie in the gap and both charges keep the carrier on the defect, and don't show that it glows. A width is at half height, for a Gaussian. It takes one vibration along the line for all those in the cell, and so is narrower than they would give wherever soft and stiff ones both take part. A cross-section is for direct capture by many phonons alone, into one final structure, and is the coefficient over √(3kT/m), with the density-of-states mass. It leaves out capture through excited or hydrogen-like states, other vibrations, Auger capture and light, so a real one can be far larger. The carrier is taken to be in its band, though many oxides trap holes by themselves. A host's atom between the sites, with an empty site beside it, has sometimes just swung aside by about 1 Å, with its bonds whole. A small v is a vacancy.", "notes_with_values_in_HSE06_unless_they_name_another_method": ["In this host HSE06 traps a hole with no defect, about 0.12 eV from its band's edge. So a defect binds one only by as much as its level is deeper than that.", "Some of these results are doubtful; see the notes after them."], "band_gap_eV": {"HSE06": 2.6, "DD-r²SCAN": 3.52, "HISS": 3.55, "r²SCAN": 1.67}, "level_above_valence_band_eV": {"HSE06": 0.19, "DD-r²SCAN": 0.71, "HISS": 0.66, "r²SCAN": -0.29}, "distance_between_the_minima_u½Å": {"HSE06": 2.8, "DD-r²SCAN": 3.08, "HISS": 3.25, "r²SCAN": 0.94}, "longest_move_of_an_atom_Å": {"HSE06": 0.32, "DD-r²SCAN": 0.3, "HISS": 0.31, "r²SCAN": 0.06}, "part_of_each_relaxation_energy_from_ions_beyond_the_cell_eV": 0.22, "states": [{"charge": 2, "net_spin_μB": 1, "structure_in_HSE06": "One Mg lies 0.32 Å from a 6-fold site of In, with 5 O at 1.99 to 2.10 Å. A 4-fold site of O is empty, 2.51 Å from the Mg.", "relaxation_is_a_rough_one_from_an_extended_curve_in": "HSE06, DD-r²SCAN, HISS and r²SCAN", "relaxation_energy_eV": {"HSE06": 0.8, "DD-r²SCAN": 1.03, "HISS": 1.23, "r²SCAN": 0.31}, "phonon_energy_meV": {"HSE06": 28, "DD-r²SCAN": 29, "HISS": 29, "r²SCAN": 19}, "Huang_Rhys_factor": {"HSE06": 24.0, "DD-r²SCAN": 32.0, "HISS": 38.0, "r²SCAN": 7.9}}, {"charge": 1, "net_spin_μB": 0, "structure_in_HSE06": "One Mg lies 0.32 Å from a 6-fold site of In, with 5 O at 2.02 to 2.17 Å. A 4-fold site of O is empty, 2.53 Å from the Mg.", "relaxation_energy_eV": {"HSE06": 1.4, "DD-r²SCAN": 1.46, "HISS": 1.57, "r²SCAN": 0.36}, "phonon_energy_meV": {"HSE06": 39, "DD-r²SCAN": 38, "HISS": 37, "r²SCAN": 37}, "Huang_Rhys_factor": {"HSE06": 33.0, "DD-r²SCAN": 36.0, "HISS": 39.0, "r²SCAN": 7.0}}], "electron_capture": {"reaction": "Mg_In–v_O(+2) + e⁻ → Mg_In–v_O(+1)", "centre": "attractive", "energy_released_eV": {"HSE06": 2.41, "DD-r²SCAN": 2.81, "HISS": 2.89, "r²SCAN": 1.95}, "barrier_rests_on_an_extended_curve_in": "r²SCAN", "Marcus's_barrier_eV": {"HSE06": 0.39, "DD-r²SCAN": 0.49, "HISS": 0.39, "r²SCAN": 1.94}, "emitted_light_eV": {"HSE06": 1.01, "DD-r²SCAN": 1.35, "HISS": 1.31, "r²SCAN": 1.59}, "its_width_at_0_K_eV": {"HSE06": 0.58, "DD-r²SCAN": 0.55, "HISS": 0.56, "r²SCAN": 0.37}, "doubts_on_the_cross_section": "An attractive centre often captures much faster through its hydrogen-like states.", "direct_multiphonon_cross_section_at_300_K_cm²": {"HSE06": 3.2e-16, "DD-r²SCAN": 7e-18, "HISS": 1.2e-17}, "its_range_among_the_hybrids_in_decades": 1.7, "in_HSE06": {"coupling_eV_per_u½Å": 0.046, "coupling_taken_at": "Mg_In–v_O(+2)", "Sommerfeld_factor_at_300_K": 14.0, "coefficient_at_300_K_cm³_per_s": 7.9e-09, "cross_section_cm²": {"150 K": 1.1e-16, "450 K": 6.2e-16}, "its_activation_energy_near_300_K_eV": 0.05}}, "hole_capture": {"reaction": "Mg_In–v_O(+1) + h⁺ → Mg_In–v_O(+2)", "centre": "repulsive", "energy_released_eV": {"HSE06": 0.19, "DD-r²SCAN": 0.71, "HISS": 0.66, "r²SCAN": -0.29}, "barrier_rests_on_an_extended_curve_in": "DD-r²SCAN and HISS", "barrier_on_the_curves_eV": {"DD-r²SCAN": 0.04, "HISS": 0.09}, "Marcus's_barrier_eV": {"HSE06": 0.19, "DD-r²SCAN": 0.06, "HISS": 0.1, "r²SCAN": 0.29}, "absorbed_light_that_frees_the_carrier_eV": {"HSE06": 1.59, "DD-r²SCAN": 2.17, "HISS": 2.23, "r²SCAN": 0.08}, "doubts_on_the_cross_section": "A point charge overstates the repulsion of so heavy or weakly screened a carrier.", "direct_multiphonon_cross_section_at_300_K_cm²": {"HSE06": 9.9e-23, "DD-r²SCAN": 1.7e-20, "HISS": 2.3e-21}, "its_range_among_the_hybrids_in_decades": 2.2, "in_HSE06": {"coupling_eV_per_u½Å": 0.017, "coupling_taken_at": "Mg_In–v_O(+2)", "Sommerfeld_factor_at_300_K": 3.1e-06, "coefficient_at_300_K_cm³_per_s": 5.2e-16, "cross_section_cm²": {"150 K": "under 1e-24", "450 K": 2.9e-21}, "its_activation_energy_near_300_K_eV": 0.24}}, "agreement_between_methods": {"the_level_lies": {"in the gap's lower half": "HSE06, DD-r²SCAN and HISS", "outside the gap": "r²SCAN"}, "the_lower_barrier_on_the_curves_is": {"neither, within 0.05 eV or both too high": "HSE06", "the hole's": "DD-r²SCAN, HISS and r²SCAN"}, "the_electron's_capture_is": {"inverted": "HSE06, DD-r²SCAN, HISS and r²SCAN"}, "the_hole's_capture_is": {"not inverted": "HSE06, DD-r²SCAN, HISS and r²SCAN"}, "range_of_λ_among_the_hybrids_as_percent_of_its_mean": 24}, "atoms_in_HSE06": {"orbital_that_takes_the_carrier": "By Löwdin's projections at x = 0.5 and one k-point, which can make like atoms differ, it has 48% on O2 (mostly p), 22% on O3 (mostly p) and 5% on O9 (mostly p), and 5% on the half of the atoms that is furthest from the defect.", "bonds_and_near_distances_that_change_most_Å_from_+2_to_+1": ["O2–O3 2.46 → 2.90", "In5–O2 2.617 → 2.200", "In4–O3 2.341 → 2.187", "In7–O2 2.269 → 2.170", "In6–O2 2.276 → 2.186", "O4–Mg1 2.062 → 2.149", "In2–Mg1 3.608 → 3.692", "O9–In8 2.265 → 2.184", "In3–Mg1 3.681 → 3.720", "In1–Mg1 4.337 → 4.311"], "shortest_distances_between_a_vacancy's_neighbours_Å": ["In–In 3.58 → 3.58 (3.36 in the perfect crystal)", "In–Mg 3.61 → 3.69 (3.37 in the perfect crystal)", "In–In 3.67 → 3.67 (3.37 in the perfect crystal)", "In–Mg 3.68 → 3.72 (3.36 in the perfect crystal)", "In–In 4.23 → 4.23 (3.84 in the perfect crystal)", "In–Mg 4.34 → 4.31 (3.86 in the perfect crystal)"], "columns": "atom | place at x = 0, in Å from the defect's middle | move to x = 1, in Å | moments at x = 0 and 1, in μB | Bader charges likewise", "nearest_atoms": ["Mg1 | 0.92 -0.39 0.76 | -0.04 -0.12 0.02 | 0.00 0.00 | 1.75 1.75", "O1 | 2.27 0.43 1.97 | -0.02 -0.04 -0.01 | 0.00 0.00 | -1.38 -1.38", "O2 | -0.17 -1.99 1.36 | -0.24 0.09 0.18 | 0.63 0.00 | -1.00 -1.39", "O3 | 1.66 -1.97 -0.27 | 0.11 0.04 -0.09 | 0.25 0.00 | -1.25 -1.38", "O4 | 1.68 0.76 -0.77 | -0.02 0.01 0.01 | 0.01 0.00 | -1.38 -1.37", "O5 | -0.53 0.73 1.79 | 0.03 0.08 0.00 | 0.02 0.00 | -1.35 -1.36", "In1 | -1.96 -0.83 -2.45 | 0.00 0.00 0.00 | 0.00 0.00 | 1.90 1.90", "In2 | 0.43 1.92 -1.98 | 0.01 0.00 0.00 | 0.00 0.00 | 1.92 1.92", "In3 | -1.92 1.96 0.73 | 0.01 0.00 0.00 | 0.00 0.00 | 1.91 1.91", "O6 | -0.47 0.44 -3.26 | 0.00 0.00 -0.01 | 0.00 0.00 | -1.29 -1.30", "O7 | -0.48 3.04 -0.39 | 0.00 0.02 -0.01 | 0.00 0.00 | -1.30 -1.30", "O8 | -2.72 -1.70 -0.74 | -0.02 0.00 -0.01 | 0.00 0.00 | -1.31 -1.31", "In4 | 3.14 -0.71 -1.58 | 0.00 -0.02 0.01 | 0.01 0.00 | 1.97 1.97", "In5 | -1.91 -0.64 2.78 | 0.07 -0.07 -0.05 | 0.01 0.00 | 1.94 1.96", "In6 | 0.36 -3.32 3.13 | -0.05 0.07 -0.03 | 0.00 0.00 | 1.98 1.97", "In7 | -1.85 -3.28 0.55 | 0.02 0.05 0.04 | 0.00 0.00 | 1.98 1.98", "O9 | -0.89 -1.84 4.19 | -0.03 0.01 0.13 | 0.03 0.00 | -1.29 -1.31", "In8 | -1.89 -3.26 5.63 | 0.01 0.00 0.02 | 0.00 0.00 | 1.98 1.98"]}, "curves_in_HSE06": {"columns": "x | Q in u½Å | the cell's energy in eV above its own minimum, of Mg_In–v_O(+2) | of Mg_In–v_O(+1). Brackets mark a point that the curve leaves out, as one charge's electrons are changing their state there or before it, and a dash one that wasn't obtained.", "points": ["-1.61 | -4.51 | (2.494) | –", "-1.23 | -3.45 | 1.432 | (4.564)", "-0.85 | -2.37 | 0.625 | (3.583)", "-0.45 | -1.26 | 0.165 | 2.354", "0.00 | 0.00 | 0.000 | 1.176", "0.25 | 0.70 | 0.045 | 0.685", "0.50 | 1.40 | 0.166 | 0.318", "0.75 | 2.10 | 0.331 | 0.084", "1.00 | 2.80 | (0.471) | 0.000", "1.33 | 3.72 | (0.677) | 0.170", "1.60 | 4.49 | – | 0.641", "1.86 | 5.20 | – | 1.450", "2.09 | 5.86 | – | 2.663"]}, "host_crystal": {"primitive_cell_Å": ["5.0785 5.0785 5.0785", "5.0785 -5.0785 -5.0785", "-5.0785 5.0785 -5.0785"], "supercell_matrix": [[-1, 1, 0], [-1, -1, -2], [-1, -2, -1]], "nearest_image_Å": 14.4, "means_over_directions_in_r²SCAN": {"optical_permittivity": 4.31, "static_permittivity": 10.5, "mean_longitudinal_optical_phonon_meV": 70}, "masses_of_one_band_and_valley_in_HSE06": {"electron": {"density_of_states": 0.22, "harmonic_mean": 0.22}, "hole": {"density_of_states": 5.0, "harmonic_mean": 4.4}}}, "notes_on_the_results": {"notes_with_values_in_HSE06_unless_they_name_another_method": ["This Mg_In–v_O(+1) lies 0.02 eV above the lowest that was found at that charge. The level between the two charges' lowest states is at 0.17 eV from the valence band's edge.", "In r²SCAN an atom ended over 0.25 Å from its start, so the values are for another structure than HSE06's.", "In r²SCAN the level lies outside the gap, so one of the two charges would give up its carrier to a band.", "In r²SCAN part of the carrier's orbital lies far from the defect's middle, so its values may depend on the cell's size.", "With no defect, this host traps two holes in HSE06 as an O–O bond, and this level is little deeper than that, if at all. "]}, "run_times": ["HSE06 relaxation and search for lower electronic states in our DFT code, 3 runs (159 atoms): 23 to 40 s each on one H100.", "HSE06 in our DFT code: both charges' relaxations, the points of both curves, and the searches for lower electronic states (159 atoms): 200 s on one H100.", "HSE06 relaxation of the perfect supercell, and band edges in the primitive cell, in our DFT code (160 atoms): 18 s on one H200.", "HSE06 electron–phonon couplings with the band edges in our DFT code (159 atoms): 164 s on one H100.", "DD-r²SCAN in our DFT code: both charges' relaxations, the points of both curves, and the searches for lower electronic states (159 atoms): 350 s on one H100.", "DD-r²SCAN relaxation of the perfect supercell, and band edges in the primitive cell, in our DFT code (160 atoms): 17 s on one H100.", "HISS in our DFT code: both charges' relaxations, the points of both curves, and the searches for lower electronic states (159 atoms): 298 s on one H100.", "HISS relaxation of the perfect supercell, and band edges in the primitive cell, in our DFT code (160 atoms): 38 s on one H200.", "r²SCAN in our DFT code: both charges' relaxations, the points of both curves, and the searches for lower electronic states (159 atoms): 1,089 s on 32 vCPUs (AMD EPYC 9755).", "r²SCAN relaxation of the perfect supercell, and band edges in the primitive cell, in our DFT code (160 atoms): 28 s on 32 vCPUs (AMD EPYC)."]}